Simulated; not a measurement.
{"material": "amorphous SiO₂/largely crystalline HfO₂ with an oxide layer of P", "family": "dipole layers between amorphous silica and largely crystalline hafnia", "design": {"dopant": "P", "codopant": null, "share": 50}, "added_cations_1e14_per_cm2": {"P": 7.26}, "method": "Learned potentials made this structure. NEP89 quenched the two films, and PET-MAD relaxed them, and then, with every mass set to 25 u, melted the middle of the stack at 5000 K, held it at 3200 K for 4.5 ps, cooled it to 1400 K in 9 ps and then to 100 K, and relaxed it. r²SCAN at 500 eV (PAW, Γ point, dipole correction) then relaxed it for up to 12 steps, towards 0.12 eV/Å. Atoms tagged 0 stayed where the potentials put them, and those tagged 2 moved as one body. The undoped stacks' and crystalline oxides' values were calculated beforehand in the DFT code, with the same PAW files. A threshold shift is the vacuum step of a blank, which is the same stack with a layer of HfO₂, less this stack's. In trials with P alone, no chain of bonds joined the silica to the hafnia in 3 of 16 cells. The shift of such a cell is that of two separate faces with the oxide between them, and not of a bonded gate stack.", "check_against_measurements": "This method missed its check: for six elements, differences between mean shifts were 0.32 V off, where 0.25 was allowed and predicting no change gives 0.44. That supports a large change's direction, and not its size. The other quantities are unchecked. No measured shift was compared for P.", "limits": "There is no silicon channel, gate metal or fixed charge, and the layer was put at the interface by hand. The potentials have no explicit long-range electrostatics. PET-MAD's energies favour large dipoles more than r²SCAN's do, so it probably exaggerates differences between layers. The slab's free faces can set its gap. The melt's height is fixed by an assumed volume for each oxide, which the added thickness mostly repeats.", "note": "This is one small glass. Its step scatters from glass to glass by 0.6 to 1.2 V, depending on the layer, so only the mean of many is a prediction. A state's shares are as the DFT code divides it among the atoms, and another division would give other shares.", "zero_of_the_shifts": "The blank only adds HfO₂ to HfO₂, which should shift nothing, yet its vacuum step lies 0.26 ± 0.05 V from that of the stack with no layer, for an unknown cause. So the zero of these shifts is unsure by about that much, and those from the blank were mostly more negative than the measured ones.", "threshold_shift_of_all_cells_V": {"mean": -0.386, "standard_error": 0.126, "cells": 123, "mean_from_the_stack_with_no_layer": -0.117}, "r2SCAN": {"vacuum_step_hafnia_less_silica_eV": -2.738, "slab_gap_eV": 2.918, "highest_filled_state_shares": {"O": 0.93, "Si": 0.01, "Hf": 0.01, "P": 0.05}, "lowest_empty_state_shares": {"O": 0.44, "Si": 0.0, "Hf": 0.56, "P": 0.0}, "threshold_shift_V": 1.368, "largest_force_left_eV_per_angstrom": 0.172, "dopants": {"P": {"effective_coordination_number": 3.87, "oxygen_bond_angstrom": 1.536, "share_of_its_oxygens_on_Si": 0.23, "share_of_its_oxygens_on_Hf": 0.6}}, "Si_O_Si_bridges": 45, "oxygens_on_one_Si": 7, "O_O_bonds": 0}, "structure_from_the_learned_potentials": {"cell_angstrom": [10.5, 10.5, 30.0], "elements": "O O Si O O O O Si Si O O Si O O O Si O O Si Si Si O O Si O O O Si O O Si Si O O O O O Si Si O O O Si Si O O Si O O Si O O O O O O O O O Si O Si Si O O O O Si Si O O Si Hf O O O Hf Hf O O O Hf O Hf O Hf Hf O O Hf Hf O O O O Hf O O O O Hf Hf O Hf Hf O O O O O O O O O Hf Hf Hf Hf O O O O O Hf O O Hf O O O O Hf O O O Hf Hf O O O Hf O O O O P O O P O O O O P P P P O O O O O O P P O O O O O O O", "tags": "1000101110101100011011011111001100111011010100010001010111100101000010001122121211112122222221222112121221121122111212221221111111121222112212211111111111111111111111111111", "positions_angstrom": [[9.75, 2.661, 10.341], [0.514, 7.755, 7.844], [7.578, 5.099, 5.882], [5.448, 2.96, 7.236], [10.02, 10.392, 10.836], [6.96, 9.418, 5.665], [9.102, 7.853, 11.595], [8.634, 3.561, 11.127], [2.668, 0.514, 9.318], [1.35, 4.02, 5.298], [3.678, 7.952, 13.918], [0.034, 3.964, 6.282], [1.316, 1.36, 9.555], [4.899, 9.284, 12.336], [3.249, 5.728, 5.528], [6.077, 6.374, 8.136], [7.47, 6.648, 5.308], [9.811, 6.274, 9.529], [10.238, 1.182, 9.856], [3.808, 7.034, 6.292], [5.894, 4.547, 10.317], [7.346, 3.857, 10.178], [5.039, 7.69, 5.464], [7.165, 1.17, 11.997], [0.88, 6.668, 11.587], [7.82, 9.293, 9.856], [6.586, 1.009, 10.484], [4.025, 4.533, 12.613], [6.71, 7.757, 7.569], [0.316, 5.029, 7.474], [6.538, 10.211, 9.482], [4.132, 9.104, 10.943], [4.504, 6.445, 7.666], [2.979, 3.756, 7.369], [8.091, 2.489, 12.241], [3.15, 10.396, 10.731], [9.204, 5.004, 11.675], [4.164, 3.02, 8.193], [9.832, 6.447, 11.151], [7.949, 10.281, 12.308], [4.05, 3.232, 5.045], [1.953, 6.057, 9.298], [5.555, 2.891, 5.63], [8.753, 9.391, 11.183], [9.461, 0.794, 8.476], [3.743, 1.508, 8.602], [9.966, 0.881, 6.947], [5.22, 9.28, 9.727], [0.534, 10.145, 6.634], [2.902, 4.169, 5.778], [2.411, 9.718, 8.374], [6.063, 6.06, 9.713], [6.595, 4.036, 5.118], [5.472, 4.589, 11.884], [0.008, 2.388, 6.67], [5.845, 1.502, 12.869], [3.974, 5.45, 13.939], [2.945, 5.089, 11.553], [3.309, 7.694, 10.87], [0.559, 6.25, 8.485], [9.084, 4.483, 5.717], [4.597, 9.353, 13.974], [1.488, 8.949, 7.288], [4.69, 3.803, 9.515], [8.576, 0.774, 6.137], [6.12, 1.372, 5.455], [6.996, 5.216, 7.418], [7.029, 0.372, 6.391], [2.305, 6.413, 10.858], [2.605, 8.134, 6.402], [6.599, 0.377, 8.016], [6.583, 7.89, 5.945], [10.311, 6.342, 17.653], [6.316, 7.874, 19.658], [6.484, 5.538, 24.946], [1.564, 0.29, 23.14], [4.368, 3.874, 20.868], [2.676, 9.037, 23.422], [9.308, 2.375, 18.863], [9.341, 3.788, 22.942], [1.445, 10.461, 16.717], [7.123, 5.973, 19.213], [4.851, 1.844, 19.005], [9.055, 3.567, 20.844], [4.041, 2.04, 24.911], [1.665, 8.731, 19.59], [0.089, 0.286, 24.528], [4.094, 0.29, 22.946], [9.29, 2.039, 24.902], [2.678, 2.039, 23.431], [7.925, 5.537, 23.419], [9.288, 5.542, 24.898], [6.485, 9.033, 24.947], [5.468, 5.528, 20.317], [1.232, 2.038, 24.955], [5.34, 0.284, 24.531], [4.092, 3.787, 22.947], [3.334, 7.272, 19.044], [0.158, 4.474, 20.171], [6.811, 3.785, 23.14], [4.226, 7.184, 20.818], [5.339, 7.284, 24.525], [2.835, 10.422, 18.845], [5.339, 3.786, 24.532], [7.927, 2.037, 23.424], [3.06, 4.144, 19.36], [3.152, 5.614, 21.405], [1.562, 3.788, 23.141], [7.734, 10.169, 19.36], [2.948, 8.849, 21.167], [9.339, 7.286, 22.935], [6.812, 0.286, 23.137], [8.146, 1.826, 21.327], [8.289, 5.574, 21.235], [5.334, 2.32, 17.09], [0.087, 3.787, 24.53], [4.426, 0.866, 20.635], [2.675, 5.539, 23.425], [1.231, 5.54, 24.949], [9.343, 0.291, 22.94], [8.837, 7.004, 19.082], [4.09, 7.285, 22.941], [6.484, 2.034, 24.951], [1.448, 3.031, 19.787], [5.45, 2.278, 21.407], [0.771, 6.935, 19.682], [9.464, 0.376, 20.636], [2.844, 2.205, 21.148], [1.453, 5.333, 17.373], [6.782, 6.193, 17.313], [3.543, 1.254, 16.745], [0.086, 7.287, 24.522], [8.03, 8.787, 21.267], [1.558, 7.288, 23.13], [4.042, 9.035, 24.897], [7.925, 9.036, 23.417], [3.345, 5.564, 17.726], [4.671, 4.159, 17.306], [6.809, 7.287, 23.129], [1.233, 9.034, 24.947], [9.725, 7.201, 20.875], [9.291, 9.038, 24.892], [4.04, 5.54, 24.902], [3.773, 2.904, 12.997], [7.412, 2.764, 17.107], [3.15, 6.652, 14.629], [6.93, 8.505, 16.577], [0.108, 9.073, 20.978], [6.938, 9.196, 20.191], [3.704, 6.618, 16.072], [1.586, 1.986, 18.113], [3.88, 0.474, 13.924], [7.6, 3.968, 19.294], [7.393, 7.005, 16.087], [0.101, 9.761, 17.296], [4.629, 1.814, 13.75], [8.427, 3.33, 18.047], [6.251, 9.664, 14.398], [9.436, 10.002, 16.478], [0.107, 10.216, 18.815], [6.862, 6.658, 14.78], [8.926, 6.973, 16.301], [4.518, 9.249, 15.804], [6.014, 9.622, 15.951], [2.427, 0.811, 17.611], [0.172, 1.899, 20.936], [1.7, 6.494, 14.503], [0.668, 8.301, 17.512], [5.686, 9.759, 20.864], [5.116, 2.431, 15.027], [6.244, 0.365, 16.744], [9.228, 4.516, 17.513]]}, "structure_after_r2SCAN": {"cell_angstrom": [10.5, 10.5, 30.0], "elements": "O O Si O O O O Si Si O O Si O O O Si O O Si Si Si O O Si O O O Si O O Si Si O O O O O Si Si O O O Si Si O O Si O O Si O O O O O O O O O Si O Si Si O O O O Si Si O O Si Hf O O O Hf Hf O O O Hf O Hf O Hf Hf O O Hf Hf O O O O Hf O O O O Hf Hf O Hf Hf O O O O O O O O O Hf Hf Hf Hf O O O O O Hf O O Hf O O O O Hf O O O Hf Hf O O O Hf O O O O P O O P O O O O P P P P O O O O O O P P O O O O O O O", "tags": "1000101110101100011011011111001100111011010100010001010111100101000010001122121211112122222221222112121221121122111212221221111111121222112212211111111111111111111111111111", "positions_angstrom": [[9.74, 2.669, 10.335], [0.514, 7.755, 7.844], [7.578, 5.099, 5.882], [5.448, 2.96, 7.236], [9.996, 10.417, 10.854], [6.96, 9.418, 5.665], [9.098, 7.863, 11.587], [8.625, 3.561, 11.121], [2.661, 0.52, 9.308], [1.35, 4.02, 5.298], [3.652, 7.922, 13.968], [0.034, 3.964, 6.282], [1.307, 1.36, 9.553], [4.844, 9.284, 12.365], [3.249, 5.728, 5.528], [6.077, 6.374, 8.136], [7.47, 6.648, 5.308], [9.809, 6.268, 9.528], [10.23, 1.19, 9.854], [3.808, 7.034, 6.292], [5.894, 4.555, 10.309], [7.342, 3.856, 10.17], [5.039, 7.69, 5.464], [7.148, 1.169, 12.025], [0.868, 6.668, 11.583], [7.814, 9.322, 9.866], [6.538, 1.005, 10.526], [4.041, 4.557, 12.61], [6.71, 7.757, 7.569], [0.316, 5.029, 7.474], [6.524, 10.225, 9.489], [4.114, 9.118, 10.944], [4.504, 6.445, 7.666], [2.979, 3.756, 7.369], [8.078, 2.489, 12.234], [3.139, 10.41, 10.729], [9.191, 5.007, 11.675], [4.164, 3.02, 8.193], [9.82, 6.449, 11.144], [7.919, 10.269, 12.338], [4.05, 3.232, 5.045], [1.95, 6.059, 9.301], [5.555, 2.891, 5.63], [8.74, 9.405, 11.195], [9.461, 0.794, 8.476], [3.743, 1.508, 8.602], [9.966, 0.881, 6.947], [5.219, 9.279, 9.748], [0.534, 10.145, 6.634], [2.902, 4.169, 5.778], [2.411, 9.718, 8.374], [6.06, 6.068, 9.717], [6.595, 4.036, 5.118], [5.485, 4.608, 11.884], [0.008, 2.388, 6.67], [5.874, 1.509, 12.983], [4.0, 5.437, 13.966], [2.954, 5.121, 11.57], [3.286, 7.713, 10.875], [0.559, 6.25, 8.485], [9.084, 4.483, 5.717], [4.495, 9.364, 13.985], [1.488, 8.949, 7.288], [4.689, 3.803, 9.52], [8.576, 0.774, 6.137], [6.12, 1.372, 5.455], [6.996, 5.216, 7.418], [7.029, 0.372, 6.391], [2.294, 6.426, 10.854], [2.605, 8.134, 6.402], [6.599, 0.377, 8.016], [6.583, 7.89, 5.945], [10.096, 6.478, 17.756], [6.098, 7.941, 19.92], [6.191, 5.544, 25.115], [1.272, 0.296, 23.309], [4.026, 3.986, 21.029], [2.383, 9.043, 23.591], [9.174, 2.616, 19.005], [9.049, 3.795, 23.111], [1.082, 10.666, 16.878], [6.883, 6.059, 19.474], [4.682, 1.7, 19.01], [8.723, 3.535, 21.0], [3.748, 2.046, 25.08], [1.366, 8.788, 19.721], [-0.204, 0.293, 24.696], [3.802, 0.297, 23.115], [8.997, 2.046, 25.071], [2.386, 2.046, 23.6], [7.633, 5.544, 23.587], [8.996, 5.549, 25.067], [6.192, 9.039, 25.116], [5.193, 5.585, 20.528], [0.94, 2.044, 25.123], [5.047, 0.291, 24.7], [3.799, 3.793, 23.116], [3.16, 7.3, 19.154], [-0.12, 4.676, 20.643], [6.518, 3.792, 23.308], [3.94, 7.245, 20.955], [5.046, 7.291, 24.694], [2.549, 10.477, 18.94], [5.047, 3.792, 24.701], [7.634, 2.043, 23.593], [2.729, 4.236, 19.508], [2.825, 5.683, 21.572], [1.269, 3.794, 23.31], [7.498, 10.218, 19.506], [2.651, 8.87, 21.308], [9.046, 7.293, 23.104], [6.519, 0.293, 23.306], [7.849, 1.812, 21.48], [7.978, 5.559, 21.432], [5.123, 2.336, 17.145], [-0.206, 3.794, 24.699], [4.122, 0.948, 20.665], [2.383, 5.546, 23.594], [0.938, 5.547, 25.117], [9.05, 0.298, 23.108], [8.677, 6.97, 19.356], [3.797, 7.292, 23.11], [6.191, 2.04, 25.12], [1.11, 3.143, 19.992], [5.13, 2.39, 21.42], [0.638, 6.931, 19.674], [9.185, 0.296, 20.855], [2.522, 2.278, 21.257], [1.219, 5.466, 17.408], [6.54, 6.263, 17.574], [3.249, 1.352, 16.831], [-0.206, 7.294, 24.691], [7.715, 9.005, 21.496], [1.266, 7.294, 23.299], [3.749, 9.042, 25.066], [7.633, 9.043, 23.586], [3.118, 5.617, 17.806], [4.404, 4.141, 17.486], [6.517, 7.293, 23.298], [0.94, 9.041, 25.116], [9.704, 6.856, 21.055], [8.998, 9.045, 25.061], [3.747, 5.547, 25.071], [3.789, 2.923, 12.971], [7.227, 2.85, 17.248], [3.122, 6.603, 14.638], [6.584, 8.543, 16.783], [-0.174, 8.924, 21.1], [6.666, 9.312, 20.381], [3.585, 6.569, 16.123], [1.396, 2.115, 18.333], [3.812, 0.504, 13.887], [7.351, 4.052, 19.421], [7.102, 7.068, 16.32], [-0.211, 9.924, 17.494], [4.593, 1.829, 13.758], [8.21, 3.49, 18.168], [6.123, 9.627, 14.513], [9.084, 10.149, 16.733], [-0.17, 10.334, 19.033], [6.591, 6.653, 15.027], [8.632, 7.13, 16.521], [4.283, 9.354, 15.835], [5.776, 9.665, 16.038], [2.158, 0.93, 17.745], [-0.157, 1.936, 21.084], [1.685, 6.414, 14.45], [0.391, 8.469, 17.659], [5.378, 9.886, 20.961], [4.974, 2.43, 15.083], [6.04, 0.423, 16.794], [8.995, 4.68, 17.644]]}, "run_times": ["melt and quench of 2 cells with the learned potential PET-MAD, 64 runs (172 atoms): 2,562 to 6,478 s each on 4 vCPUs (AMD EPYC, Intel Xeon).", "r²SCAN relaxation, 127 runs (172 atoms): 106 to 929 s each on 16 vCPUs (AMD EPYC, Intel Xeon).", "HSE06 single point, 4 runs (172 atoms): 365 to 768 s each on 16 vCPUs (AMD EPYC, Intel Xeon)."]}